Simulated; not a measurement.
{"material": "amorphous Mo₅₈Ti₁₆Al₁₄Nb₁₂", "nominal_atomic_percent": {"Al": 14.0, "Mo": 58.0, "Nb": 12.0, "Ti": 16.0}, "how_its_cells_were_made": "The learned potential PET-MAD-S 1.6 cooled 6 melts of about 100 atoms (starting temperature 2400 to 2700 K) at 26 to 86 K/ps, with its pressure corrected to DFT's, to 45% of their starting temperature, and then to 300 K in a few ps. VASP, in r²SCAN at one k-point, without spin, then relaxed each glass's atoms and volume at 0 K. So fast a quench leaves more disorder than a real glass has, and the composition may really crystallise or unmix.", "cells": 6, "density": {"method": "The volume that VASP's r²SCAN gave after the learned potential's quench.", "known_error": "Against 31 measured amorphous metals it was 3% high on average, and its root-mean-square error in a change was 9%.", "g_per_cm3": 7.95}, "resistivity": {"method": "Calculated by the Kubo–Greenwood formula, in r²SCAN without spin, by our plane-wave PAW DFT code, at 500 eV on a shifted 3×3×3 mesh. The formula's delta function is broadened to a half-width of 0.1 eV at 1/e of its height. The cells' conductivities are averaged over the axes and then over the cells. The structure is VASP's relaxed one, with no thermal motion, so the temperature enters only by the Fermi function. Spin–orbit coupling, localisation beyond the cell, and a real sample's impurities, voids and surfaces are left out.", "known_error": "It narrowly missed our bar on 93 measured amorphous metals with under 40% of Mn, Fe and Co. It was about 10% low on average, and the root-mean-square error of the logarithm was 26% (32% among films), against 53% for one constant. By a split made afterwards, the 71 that are based on transition metals give 21% against 28%, with 83% of clearly different pairs in the right order, where our bar is 85%. All ten that measure over 300 µΩ cm came out at 0.4 to 0.7 of that. Only one of the 93 held nitrogen, and none was a boride or phosphide of an early transition metal.", "numerical_tests": "In tests on other cells, a 4×4×4 mesh moved seven resistivities by −2 to +7%. In PBEsol, 200 atoms moved three glasses' by about 1%, and raised a better conductor's by 19%. Our own sum on VASP's matrix elements agreed within 3% in three cells, in r²SCAN and PBEsol.", "cautions": ["Some of these results are doubtful; see the notes after them."], "at_300_k_microohm_cm": 134.0, "its_standard_error_over_the_cells": 3.0, "by_cell_microohm_cm": {"1": 129.0, "2": 145.0, "3": 141.0, "4": 125.0, "5": 130.0, "6": 134.0}, "at_other_broadenings_microohm_cm": {"0.05 eV": 137.0, "0.2 eV": 130.0, "0.4 eV": 125.0}, "notes_on_the_results": {"cautions": ["In cells 1 and 6, Bragg reflections are stronger than in most of our glasses, and such partial order can lower the resistivity.", "In cells 3, 5 and 6, the program found no broadening at which the conductivity is level at 300 K.", "Among the checked alloys that were calculated at 100 to 200 µΩ cm, one constant did as well as this method (22%), so a small difference from another such alloy may not be real."]}}, "thermal_conductivity": {"method": "The electrons' part is from the same Kubo–Greenwood sums, in r²SCAN without spin, by our plane-wave PAW DFT code. The vibrations' part is by the harmonic theory of Allen and Feldman, in r²SCAN without spin, by our plane-wave PAW DFT code. That relaxed the atoms of cells 1 and 2 again, and found the force constants by perturbation theory, at 500 eV and Γ with the levels smeared by 0.2 eV. They were interpolated to 4×4×4 wavevectors, and the theory's delta function was given a standard deviation of 0.59 meV. The structure is frozen at every temperature. Anharmonicity and the long free paths of sound waves are left out.", "known_error": "It failed our check on 17 totals from laboratories, with a root-mean-square error of the logarithm of 44%, against 42% for a guess from one resistivity for all. Without one paper's three Fe–Sn films, whose values are indirect, those are 27 and 39%. By a split made afterwards, the seven non-magnetic ones, all bulk glasses of Zr or Pd, give 9 and 15%, but are too few to judge by. The electrons' part has the resistivity's error. In five non-magnetic glasses the vibrations' part was 0.4 to 0.8 of what the measured total leaves after the Wiedemann–Franz law. Only room temperature was compared.", "cautions": ["Some of these results are doubtful; see the notes after them."], "total_at_300_k_w_per_m_k": 6.21, "electrons_part_at_300_k_w_per_m_k": 5.52, "their_lorenz_number_v2_per_k2": 2.46e-08, "vibrations_part_at_300_k_w_per_m_k": 0.69, "total_by_temperature_w_per_m_k": {"100 K": 2.35, "150 K": 3.36, "200 K": 4.32, "250 K": 5.27, "300 K": 6.21, "400 K": 8.1, "500 K": 10.0, "600 K": 12.0}, "notes_on_the_results": {"cautions": ["In cells 1 and 2, some interpolated modes away from Γ are imaginary, and are left out."]}}, "thermopower": {"method": "The same Kubo–Greenwood sums, in r²SCAN without spin, by our plane-wave PAW DFT code.", "known_error": "It isn't converged in the mesh or the broadening, and halving or doubling that flipped its sign in about a third of 270 alloys. In three papers' nine glasses, eight of them based on Ca or Ga, its sign was right, and its root-mean-square error was 4 µV/K, against 6 for guessing zero. It didn't follow their changes with composition.", "at_300_k_microvolt_per_k": 1.8, "its_standard_error_over_the_cells": 0.7, "at_other_broadenings_microvolt_per_k": {"0.05 eV": 0.6, "0.2 eV": 1.8}}, "density_of_states": {"method": "Our sums over the same levels, in r²SCAN without spin, by our plane-wave PAW DFT code, each broadened by exp(−x²/s²) with s = 0.15 eV, and counting both spins.", "known_error": "It wasn't checked against measurements. A measured Sommerfeld coefficient is larger than the bare one, by the electrons' coupling to vibrations and spins.", "at_the_fermi_level_per_ev_and_atom": 0.79, "bare_sommerfeld_coefficient_mj_per_k2_and_mole_of_atoms": 1.9, "by_depth_below_the_fermi_level_per_ev_and_atom": {"0.5 eV": 0.92, "1 eV": 1.05, "1.5 eV": 1.14, "2 eV": 1.2, "2.5 eV": 1.19, "3 eV": 1.0, "3.5 eV": 0.94, "4 eV": 0.95, "4.5 eV": 0.6, "5 eV": 0.23, "5.5 eV": 0.1, "6 eV": 0.09, "6.5 eV": 0.16, "7 eV": 0.13, "7.5 eV": 0.07, "8 eV": 0.07}}, "thermodynamics": {"method": "Our harmonic sums over the modes of cells 1 and 2, in r²SCAN without spin, by our plane-wave PAW DFT code, at constant volume and with no part for electrons or spins.", "known_error": "They weren't checked against measurements. They leave out anharmonicity, expansion, the glass transition and the configurational entropy.", "heat_capacity_j_per_g_k": {"100 K": 0.185, "150 K": 0.242, "200 K": 0.27, "250 K": 0.286, "300 K": 0.295, "400 K": 0.305, "500 K": 0.31, "600 K": 0.312}, "vibrational_entropy_at_300_k_j_per_k_and_mole_of_atoms": 31.4, "zero_point_energy_mev_per_atom": 34.8}, "notes_on_the_results": {"remarks": ["2 of the 6 melts showed Bragg peaks at first, and ended amorphous only when cooled again, faster."]}, "run_times": ["r²SCAN ground state and Kubo–Greenwood sums in our DFT code, 6 runs (100 atoms): 245 to 305 s each on 16 vCPUs (AMD EPYC).", "r²SCAN relaxation, perturbation theory and Allen–Feldman sums in our DFT code, 2 runs (100 atoms): 693 to 772 s each on 16 vCPUs (AMD EPYC)."]}